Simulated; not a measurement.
{"formula": "C22H30N12NiO8", "space_group": "P-1", "property": "relaxed structure and formation energy", "method": {"name": "r²SCAN+rVV10", "program": "dft", "known_error": "On molecular and organic crystals with hydrogen in our tests, none with a Hubbard U, it put 14 formation energies 0.1 eV per atom below their measured enthalpies, and made volumes 5% too small, on average. Its competing phases and elements may have used any of our builds. Put on one zero, their energies agreed within 0.13 meV per atom in nine of ten, but about one magnetic run in fifty ended in another state."}, "notes": ["The hull is built from a list of measured and predicted phases of these elements, in the same method. Most of those were relaxed by a learned potential and then loosely by DFT, which in a few left the potential's cell as it was.", "In our tests the cohesive energies of 22 transition metals missed by 0.4 eV per atom on average, and a compound carries its elements' errors in proportion.", "The formation energy leaves out zero-point energy, which matters with so much hydrogen.", "The cohesive energy is relative to free atoms, and not to free molecules.", "An organic compound can lie far above the hull and still keep, since its bonds change only over high barriers.", "The groups are judged by their atoms' distances, and leave out bonds to metals.", "A label such as C1 counts that element's sites, in the structure's order.", "The formation energy is relative to ferromagnetic fcc Ni, graphite, O₂ molecules, N₂ molecules and H₂ molecules.", "Our list of phases has no other structure of this formula, so none was compared.", "Without a U, the gap in r²SCAN+rVV10 of a compound with moments on an open d shell can be several times too narrow.", "r²SCAN+rVV10 can choose the wrong magnetic order, or give one to a crystal that really has none."], "caution": "Some of these results are doubtful; see the notes after them.", "values": {"formation_energy_eV_per_atom": -0.298, "energy_above_hull_meV_per_atom": 186, "cohesive_energy_eV_per_atom": 4.75, "band_gap_eV": 2.57, "gap_is_direct": false, "least_direct_gap_eV": 2.59, "density_g_per_cm3": 1.66, "volume_Å3_per_atom": 8.9, "magnetic_order": "ferromagnetic", "kind_of_order_is_decided_in_this_method": false, "net_moment_μB_per_formula_unit": 2.0, "covalent_groups_of_non_metals_per_formula_unit": {"C5H5N": 2, "C6H6N5O2": 2, "H2O": 4}, "dimensions_of_bonding": 0, "is_polar": false, "nearest_neighbours_Å": {"O–H": 0.97, "C–H": 1.08, "C–O": 1.23, "N–N": 1.31, "C–N": 1.33, "Ni–N": 2.04}, "neighbours": {"Ni": "4 N (2 at 2.04 and 2 at 2.07 Å) and 2 O at 2.08 Å [NiN₄O₂ octahedron, angles 87 to 93°]", "C1 and C4": "1 H at 1.08 Å, 1 N at 1.34 Å and 1 C at 1.38 Å (N–C–C 122 to 123°)", "C2 and C3": "3 H at 1.08 to 1.09 Å and 1 N at 1.46 Å", "C5, C7 and C8": "1 H at 1.08 Å and 2 C at 1.38 to 1.39 Å (C–C–C 119°)", "C6": "2 N at 1.33 and 1.37 Å and 1 C at 1.39 Å", "C9": "1 O at 1.23 Å, 1 N at 1.41 Å and 1 C at 1.42 Å", "C10": "1 N at 1.35 Å and 2 C at 1.39 and 1.42 Å", "C11": "1 O at 1.23 Å and 2 N at 1.37 and 1.40 Å", "O1": "2 H at 0.98 and 0.99 Å (108° apart) and 1 Ni at 2.08 Å", "O2 and O4": "1 C at 1.23 Å", "O3": "2 H at 0.97 and 0.98 Å (105° apart)", "N1 and N5": "1 C at 1.33 to 1.35 Å and 1 N at 1.31 to 1.35 Å (C–N–N 104 to 106°)", "N2": "2 C at 1.34 Å (119° apart) and 1 Ni at 2.07 Å", "N3": "2 N at 1.31 and 1.35 Å (114° apart) and 1 Ni at 2.04 Å", "N4": "3 C (2 at 1.37 and 1 at 1.46 Å)", "N6": "3 C (1 at 1.40, 1 at 1.41 and 1 at 1.46 Å)", "H1, H2, H3, H4, H5, H6, H7, H8, H10, H13 and H14": "1 C at 1.08 to 1.09 Å", "H9": "1 O at 0.99 Å, facing 1 O at 1.70 Å (O–H···O 173°)", "H11": "1 O at 0.98 Å, facing 1 N at 1.95 Å (O–H···N 133°)", "H12 and H15": "1 O at 0.97 to 0.98 Å, facing 1 O at 1.87 to 1.89 Å (O–H···O 164 to 175°)"}, "lowest_mixture_of_other_formulas": [{"formula": "NH4CH2O2N", "space_group": "Ibam", "share_of_atoms": 0.603, "formation_energy_eV_per_atom": -0.731, "structure_is_from": "the Materials Project"}, {"formula": "C", "share_of_atoms": 0.226}, {"formula": "C3H6N6", "space_group": "P2_1/c", "share_of_atoms": 0.103, "formation_energy_eV_per_atom": -0.23}, {"formula": "NH3", "space_group": "P2_13", "share_of_atoms": 0.055, "formation_energy_eV_per_atom": -0.365, "structure_is_from": "the Materials Project"}, {"formula": "Ni", "share_of_atoms": 0.014}], "energy_above_that_mixture_meV_per_atom": 186}, "structure": {"cell": {"a": 8.365, "b": 8.449, "c": 11.211, "alpha": 83.13, "beta": 69.85, "gamma": 60.99}, "sites": [["Ni", "1a", 0, 0, 0], ["C", "2i", 0.1635, 0.6013, 0.9684], ["C", "2i", 0.1766, 0.7476, 0.4698], ["C", "2i", 0.1687, 0.3406, 0.6472], ["C", "2i", 0.233, 0.6806, 0.1266], ["C", "2i", 0.2518, 0.4198, 0.9933], ["C", "2i", 0.2833, 0.8282, 0.6216], ["C", "2i", 0.3286, 0.5015, 0.1551], ["C", "2i", 0.3356, 0.3686, 0.0884], ["C", "2i", 0.3931, 0.1974, 0.4337], ["C", "2i", 0.4179, 0.8508, 0.6529], ["C", "2i", 0.5055, 0.7012, 0.4175], ["O", "2i", 0.2086, 0.0571, 0.0151], ["O", "2i", 0.268, 0.1751, 0.4152], ["O", "2i", 0.3832, 0.961, 0.1923], ["O", "2i", 0.4512, 0.3643, 0.6886], ["N", "2i", 0.1199, 0.8837, 0.7205], ["N", "2i", 0.1515, 0.7301, 0.0351], ["N", "2i", 0.1585, 0.9374, 0.8113], ["N", "2i", 0.3244, 0.7566, 0.5051], ["N", "2i", 0.3334, 0.9204, 0.7744], ["N", "2i", 0.3591, 0.2779, 0.549], ["H", "2i", 0.0512, 0.7799, 0.5547], ["H", "2i", 0.0795, 0.3162, 0.6088], ["H", "2i", 0.0983, 0.6472, 0.8941], ["H", "2i", 0.1044, 0.4846, 0.6715], ["H", "2i", 0.1354, 0.8453, 0.3985], ["H", "2i", 0.1825, 0.2657, 0.7325], ["H", "2i", 0.2193, 0.7897, 0.178], ["H", "2i", 0.2323, 0.6118, 0.4307], ["H", "2i", 0.2653, 0.0184, 0.084], ["H", "2i", 0.2534, 0.3208, 0.9396], ["H", "2i", 0.3134, 0.0097, 0.934], ["H", "2i", 0.3379, 0.0404, 0.2665], ["H", "2i", 0.3979, 0.468, 0.2269], ["H", "2i", 0.4058, 0.2278, 0.11], ["H", "2i", 0.4491, 0.8385, 0.2182]], "relaxed_in": "r²SCAN+rVV10", "before_relaxation": {"source": "a measured one from the Crystallography Open Database", "space_group": "P-1", "cell": {"a": 8.447, "b": 8.606, "c": 11.414, "alpha": 83.42, "beta": 69.44, "gamma": 61.38}, "sites": [["Ni", "1a", 0, 0, 0], ["C", "2i", 0.1628, 0.6051, 0.9733], ["C", "2i", 0.1714, 0.7479, 0.4765], ["C", "2i", 0.1763, 0.3337, 0.6469], ["C", "2i", 0.2252, 0.6889, 0.1296], ["C", "2i", 0.2525, 0.428, 0.9977], ["C", "2i", 0.2825, 0.8252, 0.6244], ["C", "2i", 0.3216, 0.5145, 0.1574], ["C", "2i", 0.3336, 0.3818, 0.0913], ["C", "2i", 0.3946, 0.2024, 0.4341], ["C", "2i", 0.4173, 0.8449, 0.6536], ["C", "2i", 0.4973, 0.7072, 0.4192], ["O", "2i", 0.2087, 0.0564, 0.0131], ["O", "2i", 0.2686, 0.1849, 0.4172], ["O", "2i", 0.3802, 0.9708, 0.1907], ["O", "2i", 0.4643, 0.3512, 0.6861], ["N", "2i", 0.1202, 0.879, 0.7233], ["N", "2i", 0.1467, 0.7348, 0.039], ["N", "2i", 0.1616, 0.9299, 0.8126], ["N", "2i", 0.32, 0.7576, 0.5084], ["N", "2i", 0.3366, 0.9119, 0.7743], ["N", "2i", 0.3661, 0.2755, 0.5487], ["H", "2i", 0.0591, 0.7744, 0.5522], ["H", "2i", 0.0891, 0.3256, 0.6124], ["H", "2i", 0.1108, 0.6358, 0.9075], ["H", "2i", 0.1245, 0.4567, 0.6764], ["H", "2i", 0.1344, 0.8342, 0.4147], ["H", "2i", 0.1894, 0.2571, 0.7171], ["H", "2i", 0.214, 0.78, 0.1767], ["H", "2i", 0.2216, 0.6281, 0.4412], ["H", "2i", 0.256, 0.031, 0.0695], ["H", "2i", 0.2582, 0.3397, 0.951], ["H", "2i", 0.3, 0.021, 0.9467], ["H", "2i", 0.321, 0.04, 0.2554], ["H", "2i", 0.3785, 0.4863, 0.2206], ["H", "2i", 0.3964, 0.2612, 0.1095], ["H", "2i", 0.43, 0.868, 0.2154]]}}, "measured": ["Measured at 100 K: a = 8.447 Å, b = 8.606 Å, c = 11.414 Å, α = 83.42°, β = 69.44° and γ = 61.38° (Polyhedron, 2009; COD 1500033). The relaxed volume is 4.6% smaller. In the measured cell, the relaxed fractional coordinates put every atom but H within 0.12 Å of its measured place, and every H within 0.26 Å. A measured place of H is often rough, above all where it was found with X-rays, which hardly see H and put it too near the atom that it is bonded to."], "notes_on_the_results": {"notes": ["DFT reaches this structure both by itself and after a learned potential has taken the relaxation's first steps. No distortion of lower symmetry was looked for, except any that an order of spins or orbitals brings, so the crystal may be unstable against one.", "Another state ties with parallel spins, which are shown by convention.", "The strongest bonds, judged by their lengths, form separate NiC₂₂O₆N₁₂H₂₆ and H₂O groups, and the shortest contact between those is O–H at 1.70 Å. Between atoms other than H it is O–O at 2.68 Å.", "The magnetic order is undecided, since the lowest states are too close to rank with confidence. The spins lie 8.4 Å or more apart and hardly couple, so they would be paramagnetic at all but the lowest temperatures.", "The band gap is indirect, from the zone-boundary point k = (0.5, 0, 0) to the zone-boundary point k = (0, 0.5, −0.5). Both edges of the gap belong to the majority spin. The least direct gap within one spin lies at the zone-boundary point k = (0, 0.5, −0.5). Here k is in the reciprocal axes of the conventional cell."]}, "run_times": {"relaxation_and_ground_state": ["The learned potential PET-OMat, first guess at the structure, which DFT may not use (73 atoms): 38 s on 4 vCPUs (AMD EPYC).", "r²SCAN+rVV10 single point, 19 runs: from 7 s (73 atoms, 12 k-points, light settings) to 47 s (73 atoms, 80 k-points) on 16 vCPUs, summing to 7.5 min.", "r²SCAN+rVV10 relaxation, 6 runs (spin-polarised): from 36 s (73 atoms, 18 k-points, 2 steps) to 2.3 min (73 atoms, 18 k-points, 15 steps) on 16 vCPUs (Intel Xeon), summing to 9.3 min.", "r²SCAN+rVV10 single point with band energies, 2 runs (73 atoms, 80 k-points, spin-polarised): 90 s (bands at 96 k-points) and 1.9 min (bands at 45 k-points) on 16 vCPUs.", "Together these used 5.4 vCPU-hours."]}}